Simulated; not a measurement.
{"series": "A molecule breaks one of a surface atom's bonds (the etchant: H₂O; the proton's relay: none; the surface: α-cristobalite SiO₂(101) with 4.9 single silanols per nm²; the site: 1; the bond: to *O (a back bond); the atom's end groups: F; the atom's bonds to the solid: 3)", "what_changes": "the strain, in %", "about": "These values are gathered from the members' own records, and the series may have further members that aren't given here. A pair of members is compared in the methods that have both. The methods disagree on it if two put it in opposite orders, each by more than any stated margin, and it's otherwise too close to tell if one is within that margin. Signs are counted likewise. A percentage is null where the mean size is within the margin. Agreement between methods doesn't show that they're right.", "quantities": [{"quantity": "the barrier from the lowest earlier minimum on the surface to the saddle, in eV", "methods_and_checks": ["Plane-wave PAW DFT on slabs in VASP 6.6.1, with no zero-point terms. A learned potential proposed the structures, r²SCAN+rVV10 converged them, and any other method is a single point on those. Where 17 saddles from the same search were set against experiments, mostly for small molecules on silicon and metals, r²SCAN+rVV10's energy from the gas was off by 0.38 eV on average (70% of their mean size), and too low in 16. Against seven measured activation energies of eliminations from silanes, halodisilanes and germanes in the gas, r²SCAN+rVV10 with zero-point terms was off by 0.18 eV on average (8%), and missed our mark on the changes between like reactions (0.28 eV off, or about 100% of their mean size). On those molecules ωB97M-V (7%) and CCSD(T) (5%) met our marks. The highest step of one atom's removal didn't predict the measured activation energies of eight whole etches of Si and SiO₂, and missed our mark. Three of those, all by halogens or their atoms, had a stage for which no path to a stable product was found, and the other five were off by 0.8 eV on average (about 80%). These checks, and any counts of repeated searches, are from calculations in our DFT code, another code. The quickest 26 of 28 steps that were searched afresh in both codes had the same sort of outcome, though in one a search found only a part of the path. Their r²SCAN+rVV10 barriers and other energies differed by a mean 0.018 eV (under 2%), and by at most 0.05 eV but for two reaction energies (0.13 and 0.28 eV), whose searches probably found different products. The other 2 weren't compared. RPBE has no dispersion term, so can put a state that dispersion binds, as it does a large adsorbed molecule, far too high. The methods' agreement is therefore also counted without it. A value “on a cluster” is a hybrid's on the slab, corrected to the named method on a cluster that is cut from it, and so isn't independent of that hybrid's."], "members": [{"member": "-4", "r²SCAN+rVV10": 1.8, "CCSD(T) on a cluster": 2.07, "HSE06-D3(BJ)": 1.91, "rev-vdW-DF2": 1.72, "RPBE": 2.06, "ωB97M-V on a cluster": 1.94}, {"member": "-2", "note": "Its own record lists a doubt.", "r²SCAN+rVV10": 1.77, "CCSD(T) on a cluster": 2.01, "HSE06-D3(BJ)": 1.86, "rev-vdW-DF2": 1.7, "RPBE": 1.92, "ωB97M-V on a cluster": 1.88}, {"member": "2", "note": "Its own record lists a doubt.", "r²SCAN+rVV10": 1.62, "CCSD(T) on a cluster": 1.89, "HSE06-D3(BJ)": 1.72, "rev-vdW-DF2": 1.58, "RPBE": 1.82, "ωB97M-V on a cluster": 1.76}, {"member": "4", "note": "Its own record lists a doubt.", "r²SCAN+rVV10": 1.5, "CCSD(T) on a cluster": 1.81, "HSE06-D3(BJ)": 1.65, "rev-vdW-DF2": 1.45, "RPBE": 1.82, "ωB97M-V on a cluster": 1.68}], "agreement": {"margin": 0.03, "all methods but CCSD(T) on a cluster and RPBE and ωB97M-V on a cluster": {"on_each_member's_sign": {"agree": 4, "disagree": 0}, "on_each_pair's_order": {"agree": 5, "disagree": 0, "too_close_to_tell": 1}}, "all methods": {"on_each_member's_sign": {"agree": 4, "disagree": 0}, "on_each_pair's_order": {"agree": 4, "disagree": 0, "too_close_to_tell": 2}}, "HSE06-D3(BJ) against r²SCAN+rVV10": {"on_each_member's_sign": {"agree": 4, "disagree": 0}, "on_each_pair's_order": {"agree": 5, "disagree": 0, "too_close_to_tell": 1}, "mean_difference": 0.112, "mean_absolute_difference_as_percent_of_the_mean_size": 6.7, "mean_absolute_difference_in_changes_between_members_as_percent_of_their_mean_size": 18.1}, "rev-vdW-DF2 against r²SCAN+rVV10": {"on_each_member's_sign": {"agree": 4, "disagree": 0}, "on_each_pair's_order": {"agree": 5, "disagree": 0, "too_close_to_tell": 1}, "mean_difference": -0.06, "mean_absolute_difference_as_percent_of_the_mean_size": 3.6, "mean_absolute_difference_in_changes_between_members_as_percent_of_their_mean_size": 13.3}, "CCSD(T) on a cluster against r²SCAN+rVV10": {"on_each_member's_sign": {"agree": 4, "disagree": 0}, "on_each_pair's_order": {"agree": 5, "disagree": 0, "too_close_to_tell": 1}, "mean_difference": 0.272, "mean_absolute_difference_as_percent_of_the_mean_size": 16.3, "mean_absolute_difference_in_changes_between_members_as_percent_of_their_mean_size": 20.0}, "RPBE against r²SCAN+rVV10": {"on_each_member's_sign": {"agree": 4, "disagree": 0}, "on_each_pair's_order": {"agree": 4, "disagree": 0, "too_close_to_tell": 2}, "mean_difference": 0.232, "mean_absolute_difference_as_percent_of_the_mean_size": 13.9, "mean_absolute_difference_in_changes_between_members_as_percent_of_their_mean_size": 54.3}, "ωB97M-V on a cluster against r²SCAN+rVV10": {"on_each_member's_sign": {"agree": 4, "disagree": 0}, "on_each_pair's_order": {"agree": 5, "disagree": 0, "too_close_to_tell": 1}, "mean_difference": 0.142, "mean_absolute_difference_as_percent_of_the_mean_size": 8.5, "mean_absolute_difference_in_changes_between_members_as_percent_of_their_mean_size": 20.0}}}, {"quantity": "the largest rise on the whole way from the reactants to the products, any desorption included, in eV", "methods_and_checks": ["Plane-wave PAW DFT on slabs in VASP 6.6.1, with no zero-point terms. A learned potential proposed the structures, r²SCAN+rVV10 converged them, and any other method is a single point on those. Where 17 saddles from the same search were set against experiments, mostly for small molecules on silicon and metals, r²SCAN+rVV10's energy from the gas was off by 0.38 eV on average (70% of their mean size), and too low in 16. Against seven measured activation energies of eliminations from silanes, halodisilanes and germanes in the gas, r²SCAN+rVV10 with zero-point terms was off by 0.18 eV on average (8%), and missed our mark on the changes between like reactions (0.28 eV off, or about 100% of their mean size). On those molecules ωB97M-V (7%) and CCSD(T) (5%) met our marks. The highest step of one atom's removal didn't predict the measured activation energies of eight whole etches of Si and SiO₂, and missed our mark. Three of those, all by halogens or their atoms, had a stage for which no path to a stable product was found, and the other five were off by 0.8 eV on average (about 80%). These checks, and any counts of repeated searches, are from calculations in our DFT code, another code. The quickest 26 of 28 steps that were searched afresh in both codes had the same sort of outcome, though in one a search found only a part of the path. Their r²SCAN+rVV10 barriers and other energies differed by a mean 0.018 eV (under 2%), and by at most 0.05 eV but for two reaction energies (0.13 and 0.28 eV), whose searches probably found different products. The other 2 weren't compared. RPBE has no dispersion term, so can put a state that dispersion binds, as it does a large adsorbed molecule, far too high. The methods' agreement is therefore also counted without it. A value “on a cluster” is a hybrid's on the slab, corrected to the named method on a cluster that is cut from it, and so isn't independent of that hybrid's."], "members": [{"member": "-4", "r²SCAN+rVV10": 1.8, "CCSD(T) on a cluster": 2.07, "HSE06-D3(BJ)": 1.91, "rev-vdW-DF2": 1.72, "RPBE": 2.06, "ωB97M-V on a cluster": 1.94}, {"member": "-2", "note": "Its own record lists a doubt.", "r²SCAN+rVV10": 1.77, "CCSD(T) on a cluster": 2.01, "HSE06-D3(BJ)": 1.86, "rev-vdW-DF2": 1.7, "RPBE": 1.92, "ωB97M-V on a cluster": 1.88}, {"member": "2", "note": "Its own record lists a doubt.", "r²SCAN+rVV10": 1.62, "CCSD(T) on a cluster": 1.89, "HSE06-D3(BJ)": 1.72, "rev-vdW-DF2": 1.58, "RPBE": 1.82, "ωB97M-V on a cluster": 1.76}, {"member": "4", "note": "Its own record lists a doubt.", "r²SCAN+rVV10": 1.5, "CCSD(T) on a cluster": 1.81, "HSE06-D3(BJ)": 1.65, "rev-vdW-DF2": 1.45, "RPBE": 1.82, "ωB97M-V on a cluster": 1.68}], "agreement": {"margin": 0.03, "all methods but CCSD(T) on a cluster and RPBE and ωB97M-V on a cluster": {"on_each_member's_sign": {"agree": 4, "disagree": 0}, "on_each_pair's_order": {"agree": 5, "disagree": 0, "too_close_to_tell": 1}}, "all methods": {"on_each_member's_sign": {"agree": 4, "disagree": 0}, "on_each_pair's_order": {"agree": 4, "disagree": 0, "too_close_to_tell": 2}}, "HSE06-D3(BJ) against r²SCAN+rVV10": {"on_each_member's_sign": {"agree": 4, "disagree": 0}, "on_each_pair's_order": {"agree": 5, "disagree": 0, "too_close_to_tell": 1}, "mean_difference": 0.112, "mean_absolute_difference_as_percent_of_the_mean_size": 6.7, "mean_absolute_difference_in_changes_between_members_as_percent_of_their_mean_size": 18.1}, "rev-vdW-DF2 against r²SCAN+rVV10": {"on_each_member's_sign": {"agree": 4, "disagree": 0}, "on_each_pair's_order": {"agree": 5, "disagree": 0, "too_close_to_tell": 1}, "mean_difference": -0.06, "mean_absolute_difference_as_percent_of_the_mean_size": 3.6, "mean_absolute_difference_in_changes_between_members_as_percent_of_their_mean_size": 13.3}, "CCSD(T) on a cluster against r²SCAN+rVV10": {"on_each_member's_sign": {"agree": 4, "disagree": 0}, "on_each_pair's_order": {"agree": 5, "disagree": 0, "too_close_to_tell": 1}, "mean_difference": 0.272, "mean_absolute_difference_as_percent_of_the_mean_size": 16.3, "mean_absolute_difference_in_changes_between_members_as_percent_of_their_mean_size": 20.0}, "RPBE against r²SCAN+rVV10": {"on_each_member's_sign": {"agree": 4, "disagree": 0}, "on_each_pair's_order": {"agree": 4, "disagree": 0, "too_close_to_tell": 2}, "mean_difference": 0.232, "mean_absolute_difference_as_percent_of_the_mean_size": 13.9, "mean_absolute_difference_in_changes_between_members_as_percent_of_their_mean_size": 54.3}, "ωB97M-V on a cluster against r²SCAN+rVV10": {"on_each_member's_sign": {"agree": 4, "disagree": 0}, "on_each_pair's_order": {"agree": 5, "disagree": 0, "too_close_to_tell": 1}, "mean_difference": 0.142, "mean_absolute_difference_as_percent_of_the_mean_size": 8.5, "mean_absolute_difference_in_changes_between_members_as_percent_of_their_mean_size": 20.0}}}, {"quantity": "the saddle's energy from the gas, in eV", "methods_and_checks": ["Plane-wave PAW DFT on slabs in VASP 6.6.1, with no zero-point terms. A learned potential proposed the structures, r²SCAN+rVV10 converged them, and any other method is a single point on those. Where 17 saddles from the same search were set against experiments, mostly for small molecules on silicon and metals, r²SCAN+rVV10's energy from the gas was off by 0.38 eV on average (70% of their mean size), and too low in 16. Against seven measured activation energies of eliminations from silanes, halodisilanes and germanes in the gas, r²SCAN+rVV10 with zero-point terms was off by 0.18 eV on average (8%), and missed our mark on the changes between like reactions (0.28 eV off, or about 100% of their mean size). On those molecules ωB97M-V (7%) and CCSD(T) (5%) met our marks. The highest step of one atom's removal didn't predict the measured activation energies of eight whole etches of Si and SiO₂, and missed our mark. Three of those, all by halogens or their atoms, had a stage for which no path to a stable product was found, and the other five were off by 0.8 eV on average (about 80%). These checks, and any counts of repeated searches, are from calculations in our DFT code, another code. The quickest 26 of 28 steps that were searched afresh in both codes had the same sort of outcome, though in one a search found only a part of the path. Their r²SCAN+rVV10 barriers and other energies differed by a mean 0.018 eV (under 2%), and by at most 0.05 eV but for two reaction energies (0.13 and 0.28 eV), whose searches probably found different products. The other 2 weren't compared. RPBE has no dispersion term, so can put a state that dispersion binds, as it does a large adsorbed molecule, far too high. The methods' agreement is therefore also counted without it. A value “on a cluster” is a hybrid's on the slab, corrected to the named method on a cluster that is cut from it, and so isn't independent of that hybrid's."], "members": [{"member": "-4", "r²SCAN+rVV10": 1.09, "CCSD(T) on a cluster": 1.42, "HSE06-D3(BJ)": 1.25, "rev-vdW-DF2": 1.06, "RPBE": 1.7, "ωB97M-V on a cluster": 1.28}, {"member": "-2", "note": "Its own record lists a doubt.", "r²SCAN+rVV10": 1.06, "CCSD(T) on a cluster": 1.36, "HSE06-D3(BJ)": 1.19, "rev-vdW-DF2": 1.04, "RPBE": 1.56, "ωB97M-V on a cluster": 1.23}, {"member": "2", "note": "Its own record lists a doubt.", "r²SCAN+rVV10": 0.9, "CCSD(T) on a cluster": 1.22, "HSE06-D3(BJ)": 1.04, "rev-vdW-DF2": 0.92, "RPBE": 1.48, "ωB97M-V on a cluster": 1.09}, {"member": "4", "note": "Its own record lists a doubt.", "r²SCAN+rVV10": 0.81, "CCSD(T) on a cluster": 1.13, "HSE06-D3(BJ)": 0.96, "rev-vdW-DF2": 0.82, "RPBE": 1.42, "ωB97M-V on a cluster": 1.0}], "agreement": {"margin": 0.03, "all methods but CCSD(T) on a cluster and RPBE and ωB97M-V on a cluster": {"on_each_member's_sign": {"agree": 4, "disagree": 0}, "on_each_pair's_order": {"agree": 5, "disagree": 0, "too_close_to_tell": 1}}, "all methods": {"on_each_member's_sign": {"agree": 4, "disagree": 0}, "on_each_pair's_order": {"agree": 5, "disagree": 0, "too_close_to_tell": 1}}, "HSE06-D3(BJ) against r²SCAN+rVV10": {"on_each_member's_sign": {"agree": 4, "disagree": 0}, "on_each_pair's_order": {"agree": 5, "disagree": 0, "too_close_to_tell": 1}, "mean_difference": 0.145, "mean_absolute_difference_as_percent_of_the_mean_size": 15.0, "mean_absolute_difference_in_changes_between_members_as_percent_of_their_mean_size": 10.0}, "rev-vdW-DF2 against r²SCAN+rVV10": {"on_each_member's_sign": {"agree": 4, "disagree": 0}, "on_each_pair's_order": {"agree": 5, "disagree": 0, "too_close_to_tell": 1}, "mean_difference": -0.005, "mean_absolute_difference_as_percent_of_the_mean_size": 2.1, "mean_absolute_difference_in_changes_between_members_as_percent_of_their_mean_size": 18.0}, "CCSD(T) on a cluster against r²SCAN+rVV10": {"on_each_member's_sign": {"agree": 4, "disagree": 0}, "on_each_pair's_order": {"agree": 5, "disagree": 0, "too_close_to_tell": 1}, "mean_difference": 0.317, "mean_absolute_difference_as_percent_of_the_mean_size": 32.9, "mean_absolute_difference_in_changes_between_members_as_percent_of_their_mean_size": 9.0}, "RPBE against r²SCAN+rVV10": {"on_each_member's_sign": {"agree": 4, "disagree": 0}, "on_each_pair's_order": {"agree": 5, "disagree": 0, "too_close_to_tell": 1}, "mean_difference": 0.575, "mean_absolute_difference_as_percent_of_the_mean_size": 59.6, "mean_absolute_difference_in_changes_between_members_as_percent_of_their_mean_size": 36.0}, "ωB97M-V on a cluster against r²SCAN+rVV10": {"on_each_member's_sign": {"agree": 4, "disagree": 0}, "on_each_pair's_order": {"agree": 5, "disagree": 0, "too_close_to_tell": 1}, "mean_difference": 0.185, "mean_absolute_difference_as_percent_of_the_mean_size": 19.2, "mean_absolute_difference_in_changes_between_members_as_percent_of_their_mean_size": 6.0}}}, {"quantity": "the adsorption energy, in eV", "methods_and_checks": ["Plane-wave PAW DFT on slabs in VASP 6.6.1, with no zero-point terms. A learned potential proposed the structures, r²SCAN+rVV10 converged them, and any other method is a single point on those. Where 17 saddles from the same search were set against experiments, mostly for small molecules on silicon and metals, r²SCAN+rVV10's energy from the gas was off by 0.38 eV on average (70% of their mean size), and too low in 16. Against seven measured activation energies of eliminations from silanes, halodisilanes and germanes in the gas, r²SCAN+rVV10 with zero-point terms was off by 0.18 eV on average (8%), and missed our mark on the changes between like reactions (0.28 eV off, or about 100% of their mean size). On those molecules ωB97M-V (7%) and CCSD(T) (5%) met our marks. The highest step of one atom's removal didn't predict the measured activation energies of eight whole etches of Si and SiO₂, and missed our mark. Three of those, all by halogens or their atoms, had a stage for which no path to a stable product was found, and the other five were off by 0.8 eV on average (about 80%). These checks, and any counts of repeated searches, are from calculations in our DFT code, another code. The quickest 26 of 28 steps that were searched afresh in both codes had the same sort of outcome, though in one a search found only a part of the path. Their r²SCAN+rVV10 barriers and other energies differed by a mean 0.018 eV (under 2%), and by at most 0.05 eV but for two reaction energies (0.13 and 0.28 eV), whose searches probably found different products. The other 2 weren't compared. RPBE has no dispersion term, so can put a state that dispersion binds, as it does a large adsorbed molecule, far too high. The methods' agreement is therefore also counted without it. A value “on a cluster” is a hybrid's on the slab, corrected to the named method on a cluster that is cut from it, and so isn't independent of that hybrid's."], "members": [{"member": "-4", "r²SCAN+rVV10": -0.71, "CCSD(T) on a cluster": -0.65, "HSE06-D3(BJ)": -0.66, "rev-vdW-DF2": -0.66, "RPBE": -0.36, "ωB97M-V on a cluster": -0.66}, {"member": "-2", "note": "Its own record lists a doubt.", "r²SCAN+rVV10": -0.71, "CCSD(T) on a cluster": -0.65, "HSE06-D3(BJ)": -0.66, "rev-vdW-DF2": -0.66, "RPBE": -0.35, "ωB97M-V on a cluster": -0.66}, {"member": "2", "note": "Its own record lists a doubt.", "r²SCAN+rVV10": -0.71, "CCSD(T) on a cluster": -0.67, "HSE06-D3(BJ)": -0.68, "rev-vdW-DF2": -0.66, "RPBE": -0.34, "ωB97M-V on a cluster": -0.67}, {"member": "4", "note": "Its own record lists a doubt.", "r²SCAN+rVV10": -0.68, "CCSD(T) on a cluster": -0.68, "HSE06-D3(BJ)": -0.69, "rev-vdW-DF2": -0.63, "RPBE": -0.4, "ωB97M-V on a cluster": -0.68}], "agreement": {"margin": 0.03, "all methods but CCSD(T) on a cluster and RPBE and ωB97M-V on a cluster": {"on_each_member's_sign": {"agree": 4, "disagree": 0}, "on_each_pair's_order": {"agree": 0, "disagree": 0, "too_close_to_tell": 6}}, "all methods": {"on_each_member's_sign": {"agree": 4, "disagree": 0}, "on_each_pair's_order": {"agree": 0, "disagree": 0, "too_close_to_tell": 6}}, "HSE06-D3(BJ) against r²SCAN+rVV10": {"on_each_member's_sign": {"agree": 4, "disagree": 0}, "on_each_pair's_order": {"agree": 0, "disagree": 0, "too_close_to_tell": 6}, "mean_difference": 0.03, "mean_absolute_difference_as_percent_of_the_mean_size": 5.0, "mean_absolute_difference_in_changes_between_members_as_percent_of_their_mean_size": null}, "rev-vdW-DF2 against r²SCAN+rVV10": {"on_each_member's_sign": {"agree": 4, "disagree": 0}, "on_each_pair's_order": {"agree": 0, "disagree": 0, "too_close_to_tell": 6}, "mean_difference": 0.05, "mean_absolute_difference_as_percent_of_the_mean_size": 7.1, "mean_absolute_difference_in_changes_between_members_as_percent_of_their_mean_size": null}, "CCSD(T) on a cluster against r²SCAN+rVV10": {"on_each_member's_sign": {"agree": 4, "disagree": 0}, "on_each_pair's_order": {"agree": 0, "disagree": 0, "too_close_to_tell": 6}, "mean_difference": 0.04, "mean_absolute_difference_as_percent_of_the_mean_size": 5.7, "mean_absolute_difference_in_changes_between_members_as_percent_of_their_mean_size": null}, "RPBE against r²SCAN+rVV10": {"on_each_member's_sign": {"agree": 4, "disagree": 0}, "on_each_pair's_order": {"agree": 0, "disagree": 0, "too_close_to_tell": 6}, "mean_difference": 0.34, "mean_absolute_difference_as_percent_of_the_mean_size": 48.4, "mean_absolute_difference_in_changes_between_members_as_percent_of_their_mean_size": null}, "ωB97M-V on a cluster against r²SCAN+rVV10": {"on_each_member's_sign": {"agree": 4, "disagree": 0}, "on_each_pair's_order": {"agree": 0, "disagree": 0, "too_close_to_tell": 6}, "mean_difference": 0.035, "mean_absolute_difference_as_percent_of_the_mean_size": 5.0, "mean_absolute_difference_in_changes_between_members_as_percent_of_their_mean_size": null}}}, {"quantity": "the reaction energy, in eV", "methods_and_checks": ["Plane-wave PAW DFT on slabs in VASP 6.6.1, with no zero-point terms. A learned potential proposed the structures, r²SCAN+rVV10 converged them, and any other method is a single point on those. Where 17 saddles from the same search were set against experiments, mostly for small molecules on silicon and metals, r²SCAN+rVV10's energy from the gas was off by 0.38 eV on average (70% of their mean size), and too low in 16. Against seven measured activation energies of eliminations from silanes, halodisilanes and germanes in the gas, r²SCAN+rVV10 with zero-point terms was off by 0.18 eV on average (8%), and missed our mark on the changes between like reactions (0.28 eV off, or about 100% of their mean size). On those molecules ωB97M-V (7%) and CCSD(T) (5%) met our marks. The highest step of one atom's removal didn't predict the measured activation energies of eight whole etches of Si and SiO₂, and missed our mark. Three of those, all by halogens or their atoms, had a stage for which no path to a stable product was found, and the other five were off by 0.8 eV on average (about 80%). These checks, and any counts of repeated searches, are from calculations in our DFT code, another code. The quickest 26 of 28 steps that were searched afresh in both codes had the same sort of outcome, though in one a search found only a part of the path. Their r²SCAN+rVV10 barriers and other energies differed by a mean 0.018 eV (under 2%), and by at most 0.05 eV but for two reaction energies (0.13 and 0.28 eV), whose searches probably found different products. The other 2 weren't compared. RPBE has no dispersion term, so can put a state that dispersion binds, as it does a large adsorbed molecule, far too high. The methods' agreement is therefore also counted without it. A value “on a cluster” is a hybrid's on the slab, corrected to the named method on a cluster that is cut from it, and so isn't independent of that hybrid's."], "members": [{"member": "-4", "r²SCAN+rVV10": -0.37, "CCSD(T) on a cluster": -0.19, "HSE06-D3(BJ)": -0.24, "rev-vdW-DF2": -0.31, "RPBE": 0.18, "ωB97M-V on a cluster": -0.27}, {"member": "-2", "note": "Its own record lists a doubt. It's to the lowest product found. The path's own is -0.08 eV in r²SCAN+rVV10.", "r²SCAN+rVV10": -0.28, "HSE06-D3(BJ)": -0.14, "rev-vdW-DF2": -0.22, "RPBE": 0.25}, {"member": "2", "note": "Its own record lists a doubt. It's to the lowest product found, which is at another bond or site than the path. The path's own is +0.21 eV in r²SCAN+rVV10.", "r²SCAN+rVV10": -0.18, "HSE06-D3(BJ)": -0.05, "rev-vdW-DF2": -0.1, "RPBE": 0.28}, {"member": "4", "note": "Its own record lists a doubt. It's to the lowest product found, which is at another bond or site than the path. The path's own is +0.00 eV in r²SCAN+rVV10.", "r²SCAN+rVV10": -0.22, "HSE06-D3(BJ)": -0.12, "rev-vdW-DF2": -0.12, "RPBE": 0.28}], "agreement": {"margin": 0.03, "all methods but CCSD(T) on a cluster and RPBE and ωB97M-V on a cluster": {"on_each_member's_sign": {"agree": 4, "disagree": 0}, "on_each_pair's_order": {"agree": 4, "disagree": 0, "too_close_to_tell": 2}}, "all methods": {"on_each_member's_sign": {"agree": 0, "disagree": 4}, "on_each_pair's_order": {"agree": 3, "disagree": 0, "too_close_to_tell": 3}}, "HSE06-D3(BJ) against r²SCAN+rVV10": {"on_each_member's_sign": {"agree": 4, "disagree": 0}, "on_each_pair's_order": {"agree": 5, "disagree": 0, "too_close_to_tell": 1}, "mean_difference": 0.125, "mean_absolute_difference_as_percent_of_the_mean_size": 47.6, "mean_absolute_difference_in_changes_between_members_as_percent_of_their_mean_size": 19.0}, "rev-vdW-DF2 against r²SCAN+rVV10": {"on_each_member's_sign": {"agree": 4, "disagree": 0}, "on_each_pair's_order": {"agree": 5, "disagree": 0, "too_close_to_tell": 1}, "mean_difference": 0.075, "mean_absolute_difference_as_percent_of_the_mean_size": 28.6, "mean_absolute_difference_in_changes_between_members_as_percent_of_their_mean_size": 22.2}, "RPBE against r²SCAN+rVV10": {"on_each_member's_sign": {"agree": 0, "disagree": 4}, "on_each_pair's_order": {"agree": 3, "disagree": 0, "too_close_to_tell": 3}, "mean_difference": 0.51, "mean_absolute_difference_as_percent_of_the_mean_size": 194.3, "mean_absolute_difference_in_changes_between_members_as_percent_of_their_mean_size": 47.6}}}]}